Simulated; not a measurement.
{"formula": "LaYGa3", "space_group": "Cmcm", "property": "plasma frequency and Fermi velocity", "method": {"name": "r²SCAN", "program": "The DFT code and BoltzTraP2 26.3.1", "known_error": "In our tests on 28 metals, its plasma frequencies missed the measured ones by 13% in the median and were mostly too high, most of all in the magnets Fe and FeSn, at 1.7 and 2.6 times the measured."}, "notes": ["BoltzTraP2 interpolated the bands from 162 irreducible k-points. The sums over the Fermi surface are at 300 K, without spin–orbit coupling. The plasma frequency is Drude's, unscreened. All electrons are taken to have one mean free path λ, which isn't calculated. Correlations that make electrons heavier are left out."], "values": {"plasma_frequency_eV": 2.63, "rms_fermi_velocity_1e5_m_per_s": 4.04, "resistivity_times_mean_free_path_1e-16_ohm_m2": 30.1, "lowest_plasma_frequency_eV": 1.8, "highest_plasma_frequency_eV": 3.33, "resistivity_times_mean_free_path_along_best_axis_1e-16_ohm_m2": 19.6, "resistivity_times_mean_free_path_along_worst_axis_1e-16_ohm_m2": 63.8}, "structure": {"cell": {"a": 4.429, "b": 25.72, "c": 4.206}, "sites": [["La", "4c", 0, 0.0746, 0.25], ["Y", "4c", 0, 0.7969, 0.25], ["Ga", "4c", 0, 0.3784, 0.25], ["Ga", "4c", 0, 0.4756, 0.25], ["Ga", "4c", 0, 0.678, 0.25]], "relaxed_in": "r²SCAN", "starting_structure": "a calculated one from the Alexandria database"}, "ground_state": {"method": "r²SCAN", "program": "dft", "energy_above_hull_meV_per_atom": 5, "magnetic_order": "none"}, "notes_on_the_results": {"notes": ["The plasma frequency is 3.33 eV along c, 2.54 along a and 1.80 along b, with a root mean square of 2.63. On their own k-mesh, these sums have 0.39 states per eV and atom at the Fermi level.", "The resistivity times λ is 19.6 × 10⁻¹⁶ Ω m² along c, 30.4 along a and 63.8 along b, with a harmonic mean of 30.1."]}, "run_times": {"this_property": ["r²SCAN single point with band energies, 3 runs (10 atoms, 196 k-points): from 10 s (bands at 75 k-points) to 18 s (bands at 320 k-points) on 16 vCPUs (AMD EPYC), summing to 45 s.", "BoltzTraP2, band interpolation and Boltzmann transport, 2 runs (10 atoms, 8 bands): 3 s (75 irreducible k-points) and 3 s (162 irreducible k-points) on 4 vCPUs (AMD EPYC).", "Together these used 12 vCPU-minutes."]}}